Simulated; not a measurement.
{"formula": "Cs5CuO2Se", "space_group": "P4/mmm", "property": "orbital make-up of the electronic states", "method": {"name": "r²SCAN+rVV10, with Löwdin's projections of the states", "program": "our DFT code", "known_error": "In our tests on 61 crystals, our DFT code and VASP agreed within 0.05 eV on a centre and 1 point on a share nine times in ten, but another choice of orbitals often changes a share by 10 to 60% of itself, and typically moves a centre by 0.1 eV, or by 0.3 for an early metal's d and 0.7 for a metal's p."}, "notes": ["Our DFT code projects the states on free atoms' orbitals, made orthogonal by Löwdin's method, and our own script averages over energy, so counts and shares are approximate.", "A shell's centre is the mean energy of the middle 80% of its filled states, over all its element's atoms, and its marks are the means around their 10% and 90% points. Its count includes its share of the bonds, so a formally empty shell has one too.", "What a shell has below the lowest energy that is counted, as in the 2s bands of N, O and F, is left out, so its count can be short.", "Energies are from the valence-band top, and states are counted down to −12 eV, or −17 for Cs 5p. A shell may have gaps between its marks, so its centre is a mean and needn't be a level. Weight in a distant band can pull a mark far out, and the centre too.", "The shares of the highest filled and the lowest empty state are means over any states that are degenerate with them. Those within 0.3 eV can differ, since a flatter band nearby can outweigh that state.", "The empty d shell of Cs isn't projected on, so the other atoms' shares take in part of that weight.", "These states are calculated without spin–orbit coupling, which would split Cs 5p and Se 4p.", "The remaining notes are on the crystal's structure and ground state.", "r²SCAN binds monovalent Cu in oxides too weakly against divalent Cu and the metal, by about 0.1 eV for each Cu atom in our test against measurement. So it makes Cu₂O unstable against CuO and Cu, though the real one is stable.", "r²SCAN+rVV10 puts Cu's and Ag's filled d levels too high, so such a compound's gap is typically 0.6 to 1.1 eV too narrow, and can close."], "caution": "Some of these results are doubtful; see the notes after them.", "values": {"filled_shells": {"Cs 5p": {"electrons_per_atom": 5.9, "centre_eV": -9.52, "lower_mark_eV": -10.2, "upper_mark_eV": -8.9}, "Cu 3d": {"electrons_per_atom": 9.5, "centre_eV": -1.97, "lower_mark_eV": -3.6, "upper_mark_eV": -0.3}, "O 2p": {"electrons_per_atom": 5.4, "centre_eV": -2.27, "lower_mark_eV": -4.3, "upper_mark_eV": -0.3}, "Se 4p": {"electrons_per_atom": 5.4, "centre_eV": -1.54, "lower_mark_eV": -1.8, "upper_mark_eV": -1.4}}, "shares_within_0.3_eV_of_the_valence_band_top_percent": {"O 2p": 55, "Cu 3d": 40, "the rest": 5}, "shares_within_0.3_eV_of_the_conduction_band_bottom_percent": {"O 2p": 3, "Se 4p": 2, "Cu 3d": 2, "the rest": 92}, "shares_of_the_highest_filled_state_percent": {"O 2p": 59, "Cu 3d": 37, "the rest": 4}, "shares_of_the_lowest_empty_state_percent": {"Cu 3d": 8, "O 2p": 3, "the rest": 89}}, "structure": {"cell": {"a": 5.816, "c": 9.361}, "sites": [["Cs", "1a", 0, 0, 0], ["Cs", "4i", 0, 0.5, 0.2635], ["Cu", "1b", 0, 0, 0.5], ["O", "2g", 0, 0, 0.3098], ["Se", "1c", 0.5, 0.5, 0]], "relaxed_in": "r²SCAN+rVV10", "starting_structure": "a calculated one, made by putting other elements into a structure from the Materials Project or the Crystallography Open Database and relaxing it with the learned potential PET-OMat"}, "ground_state": {"method": "r²SCAN+rVV10", "program": "our DFT code", "energy_above_hull_meV_per_atom": 9, "magnetic_order": "none"}, "notes_on_the_results": {"notes": ["The highest energy at which Cs 5p holds most of the states is −8.77 eV, and the next band begins 4.20 eV above that.", "The rest of the states lies in shells that aren't named, such as most elements' outer s, or in no orbital, as between the atoms. At the conduction-band bottom it is so large that the named shells are a poor description. Most metals' empty p shells aren't projected on, so their neighbours' counts and shares take in part of that weight."]}, "run_times": {"this_property": ["Our DFT code, r²SCAN+rVV10 single point with density of states (9 atoms, 75 k-points, 600-point k-mesh for the density of states): 15 s on 16 vCPUs (Intel Xeon)."]}}